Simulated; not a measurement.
{"formula": "Cs3GaSe3", "space_group": "P2_1/c", "property": "lattice thermal conductivity", "of": {"temperature_K": 600}, "method": {"name": "the phonons' Boltzmann equation with three-phonon, four-phonon and isotope scattering, and wave-like tunnelling between branches, on forces from r²SCAN+rVV10", "program": "The DFT code, phono3py 4.13 and FourPhonon 1.3, with our own scripts for the force constants", "known_error": "In our tests near 300 K, some in PBEsol, crystals that were too anharmonic for this method or had imaginary modes came out at 0.3 to 4 times the measured value."}, "notes": ["The crystal is taken as perfectly ordered, and any mixing of its elements on one kind of site, as in a solid solution, would usually lower the conductivity, and greatly if their masses differ widely.", "An element's sites are numbered in the order in which the structure lists them.", "Wavevectors q are in the reciprocal axes of the conventional cell.", "The remaining notes are on the crystal's structure and ground state.", "The gap in r²SCAN+rVV10 is typically 20 to 30% too narrow, by our tests."], "caution": "Some of these results are doubtful; see the notes after them.", "structure": {"cell": {"a": 8.475, "b": 13.57, "c": 11.113, "beta": 125.89}, "sites": [["Cs", "4e", 0.1198, 0.1274, 0.4903], ["Cs", "4e", 0.1434, 0.0813, 0.8838], ["Cs", "4e", 0.3719, 0.6885, 0.5846], ["Ga", "4e", 0.4299, 0.0583, 0.3392], ["Se", "4e", 0.147, 0.1608, 0.1956], ["Se", "4e", 0.3643, 0.6065, 0.8925], ["Se", "4e", 0.3896, 0.5592, 0.2632]], "relaxed_in": "r²SCAN+rVV10", "starting_structure": "a calculated one from the Materials Project"}, "values": {"conductivity_W_per_m_K": null}, "ground_state": {"method": "r²SCAN+rVV10", "program": "dft", "energy_above_hull_meV_per_atom": 0, "magnetic_order": "none"}, "notes_on_the_results": {"notes": ["The conductivity isn't settled, since in displacements as large as thermal motion's at 600 K the cubic forces are 35.6% of the harmonic ones, and we trust force constants of the lattice at rest only up to 30%. The fitted force constants give no imaginary phonon.", "Its phonons' widths are on average 14.4% of their frequencies, where we trust this perturbation theory only up to 8%. Without four-phonon scattering, whose calculated rates are unsure once they are so high, the mean width would be 9.1%. The solution itself came to 0.21 W/(m K), as a mean over directions. That and the figures below may be far off, and count as no values. In our tests, crystals that were too anharmonic mostly came out at 0.4 to 0.9 times their measured conductivities, but CuI at 4 times. The force constants were fitted to the forces in 70 randomly displaced supercells, with Born charges found by perturbation theory with r²SCAN.", "By direction, the solution came to 0.22 W/(m K) along a, 0.19 along b and 0.22 along c, and its principal values are 0.19, 0.21 and 0.25. The lowest lies along b.", "The heat capacity is 1.11 MJ/(m³ K). In displacements as large as classical thermal motion's, the cubic forces are 36% of the harmonic ones. The strongest bonds set that figure, which says little of a loosely held atom. Over all the modes, most of which carry little heat, the phonons' widths are on average 14.4% of their frequencies, and would be 9.1% without four-phonon scattering. Four-phonon collisions make 26% of the scattering of those that carry the heat.", "Half of the heat is carried by phonons below 18 cm⁻¹, and nine tenths below 70, in a spectrum that reaches 265 and whose widest gap runs from 136 to 175. Half is carried by free paths of over 3.9 nm, in modes that hold 0.58% of the heat capacity. Half is carried by phonons that are faster than 1.1 km/s, and half by those that live longer than 2.6 ps. These medians follow whichever modes still carry the heat, so more scattering can raise them.", "By frequency, in steps of 25 cm⁻¹ from zero, the shares of the heat are 69, 14, 7, 3, 1, 0, 0, 0 and 1%, with 5% above 225. By branch, counted from the lowest at each wavevector, the first 6 carry 24, 25, 18, 3, 3 and 1%, and the other 78 together 26%.", "These are the 8 modes with the largest shares of the heat on this mesh of 175 wavevectors, each with its number of equivalent wavevectors, its frequency, speed and lifetime, and their joint share: branch 2 at q = (1/7, 0, −1/5), ×2, 9 cm⁻¹, 1.7 km/s, 14 ps, 4.8%; branch 3 at q = (0, 1/5, 0), ×2, 11 cm⁻¹, 2.2 km/s, 8.4 ps, 3.8%; branch 1 at q = (1/7, 1/5, −1/5), ×4, 10 cm⁻¹, 1.4 km/s, 8.3 ps, 3.5%; branch 3 at q = (1/7, 0, 0), ×2, 20 cm⁻¹, 2.7 km/s, 3.0 ps, 3.0%; branch 2 at q = (1/7, 0, 0), ×2, 7 cm⁻¹, 0.98 km/s, 22 ps, 2.7%; branch 2 at q = (1/7, 1/5, 0), ×4, 12 cm⁻¹, 1.5 km/s, 5.4 ps, 2.6%; branch 1 at q = (0, 1/5, 0), ×2, 5 cm⁻¹, 1.0 km/s, 27 ps, 2.5%; branch 1 at q = (1/7, 1/5, 0), ×4, 10 cm⁻¹, 1.1 km/s, 8.3 ps, 2.3%. The modes nearest Γ also stand for the longer waves that the mesh misses, so their shares, and those of the lowest frequencies, depend on the mesh. The four-phonon rates are sampled at random, so the lifetime and share of a mode that is scattered mostly that way can be far off.", "It would be 14% higher without four-phonon scattering, the same with one isotope of each element, and the same by relaxation times, which treat every collision as resisting the flow. Tunnelling between modes gives 67% of it, or 0.14 W/(m K), which is left out of the shares of the heat above. Our own correction for the longest sound waves, which phono3py's mesh samples poorly, gives 6% of the conductivity. In grains of 100 nm, whose walls scatter every phonon, it is 0.21 W/(m K), or 100% as much. That includes 0.14 W/(m K) of tunnelling, which was calculated again with the walls' scattering added to the modes' widths. Of the heat in those grains, tunnelling aside, half is carried below 18 cm⁻¹ and nine tenths below 75, and the lowest three branches carry 64%. With tunnelling, the conductivity within such a grain is 0.21 W/(m K) along a, 0.18 along b and 0.22 along c. Tunnelling isn't calculated again for the mean values without four-phonon scattering and with one isotope of each element, but is held at 0.14 W/(m K).", "By the fitted force constants, the lowest optical mode at Γ is 18 cm⁻¹, moving the atoms mostly along a, with 57% of its kinetic energy on Cs (27% on Cs2 and 20% on Cs1) and 33% on Se (13% on Se2 and 11% on Se3); and the lowest mode of the waves that double the cell, at q = (0, 1/2, 0), is 12 cm⁻¹, with 56% of its kinetic energy on Cs (21% on Cs1 and 20% on Cs2), 34% on Se (12% on Se3 and 12% on Se2) and 10% on Ga. Under 40 cm⁻¹ the fit can be off by tens of cm⁻¹, and can hide a weak instability. A mode can be low because its atoms are heavy, so these shares needn't show which atom is held most loosely.", "At 600 K its phonons are strongly damped. Heat then also shifts their frequencies, which is left out, and can change the value by a third or more.", "A separate calculation of its harmonic spectrum, by frozen waves, found no imaginary mode at its own wavevectors."]}, "run_times": {"this_property": ["Drawing of randomly displaced supercells: 2 s on 4 vCPUs (AMD EPYC).", "r²SCAN+rVV10 single point, 74 runs: from 17 s (84 atoms, 2 k-points) to 5.7 min (140 atoms, 2×2×2 k-mesh) on 16 vCPUs, summing to 72 min.", "r²SCAN DFPT permittivity and Born charges with their ground state (28 atoms, 20 k-points, further k-points of its own for the field's response): 64 s on 16 vCPUs (AMD EPYC).", "phono3py and FourPhonon, phonon Boltzmann transport with three-phonon scattering and randomly sampled four-phonon processes, after a fit of force constants to given forces (28 atoms, 175 three-phonon q-points): 5.8 min on 16 vCPUs (AMD EPYC).", "Together these used 21 vCPU-hours."]}}